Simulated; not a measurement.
{"formula": "Li2CuO2", "space_group": "Immm", "property": "altermagnetism and spin splitting", "method": {"name": "r²SCAN+U (U = 3 eV on Cu)", "program": "dft", "known_error": "Its classing of a given order agreed with a second analysis for all 137 antiferromagnets in our tests, so it is as sure as the calculated order and structure."}, "notes": ["These values belong to the calculated collinear order, which may well not be the real one, and another order would have others.", "The remaining notes are on the crystal's structure and ground state.", "In our tests on ten oxides and oxychlorides of divalent Cu, the gap in r²SCAN with a U missed measured ones by 0.4 eV on average, and was from 1.0 too narrow to 0.4 too wide.", "r²SCAN+U can choose the wrong magnetic order, or give one to a crystal that really has none."], "structure": {"cell": {"a": 2.861, "b": 3.649, "c": 9.295}, "sites": [["Li", "4i", 0, 0, 0.2878], ["Cu", "2a", 0, 0, 0], ["O", "4j", 0.5, 0, 0.1436]], "relaxed_in": "r²SCAN+U (U = 3 eV on Cu)", "starting_structure": "a measured one from the Crystallography Open Database"}, "values": {"is_altermagnet": false, "largest_spin_moment_within_a_sphere_μB": 0.66}, "measured": ["Measured: ordered moment 0.963 μB (orthorhombic Immm, single crystal, for Cu, 2 K, single-crystal neutron diffraction).", "Measured: ordered moment 0.92 μB (for Cu, very low temperature)."], "ground_state": {"method": "r²SCAN+U", "program": "dft", "energy_above_hull_meV_per_atom": 0, "magnetic_order": "antiferromagnetic"}, "notes_on_the_results": {"notes": ["In the calculated order, spins are parallel out to 4.64 Å, and opposed in all of the Cu–Cu pairs at 5.19 Å and in none at 5.72 Å. The real crystal's pattern can be another.", "It isn't an altermagnet, since a translation takes one spin's atoms to the other's, which makes the two spins' bands the same at every k-point. None of the orders that were searched is one."]}}